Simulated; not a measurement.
{"formula": "Na2CdSn", "space_group": "P6_3/mmc", "property": "Seebeck coefficient against doping and temperature", "of": {"carriers": "holes"}, "method": {"name": "Boltzmann equation at a constant relaxation time, on r²SCAN's bands with spin–orbit coupling", "program": "The DFT code and BoltzTraP2 26.3.1", "known_error": "In our tests on six undoped semimetals at 300 K, it had the wrong sign in four, and missed the measured coefficients by 9 to 177 μV/K. In later tests with the DFT code on ScAs and WSi₂, whose bands overlap by over 1 eV, it had the right signs, and missed their small coefficients by up to 7 μV/K. Our only test on a doped crystal whose bands overlap by over 0.1 eV in r²SCAN was Cu₃SbSe₄, which is really a semiconductor, and there it missed measured coefficients by up to 340 μV/K. Our checks add no k-points between the lines that a note describes, so a value can occasionally be off by several times what they show, above all where many bands cross near an edge, as in a supercell."}, "notes": ["Each mass is that of one parabolic band with as many holes and the same conductivity or Seebeck coefficient. Those are of the holes alone, and count the undoped crystal's own among them.", "While one sign of carrier conducts, the coefficient depends on how the relaxation time changes with energy, and not on its length. The second set of values has scattering in proportion to the density of states, which in doped crystals missed measurements by more, nearly always falling short, and sometimes had the wrong sign. Among undoped semimetals it had the measured sign in CoSi, NbP, NbAs, TaAs and ScAs, but on r²SCAN's bands not in Fe₂VAl.", "Doping only moves the Fermi level in the static crystal's bands, which is crude at 10²¹ per cm³. Phonon drag and polarons are left out, and whether the crystal can be so doped or so heated isn't calculated."], "caution": "Some of these results are doubtful; see the notes after them.", "structure": {"cell": {"a": 4.997, "c": 10.067}, "sites": [["Na", "4f", "1/3", "2/3", 0.5828], ["Cd", "2b", 0, 0, 0.25], ["Sn", "2c", "1/3", "2/3", 0.25]], "relaxed_in": "r²SCAN", "starting_structure": "a measured one from the Crystallography Open Database"}, "values": {"net_doping_per_cm3": [1e+18, 1e+19, 1e+20, 1e+21], "seebeck_coefficient_microvolt_per_K": {"300 K": [-4, -3, 9, 28], "600 K": [2, 4, 23, 52], "900 K": [4, 7, 30, 71]}, "seebeck_coefficient_with_scattering_by_density_of_states_microvolt_per_K": {"300 K": [-40, -40, -26, 21], "600 K": [-41, -40, -30, 39], "900 K": [-32, -32, -23, 48]}, "seebeck_coefficient_by_axis_microvolt_per_K": {"a": {"300 K": [3, 4, 15, 28], "600 K": [16, 18, 35, 53], "900 K": [24, 27, 48, 72]}, "c": {"300 K": [-57, -59, -70, 23], "600 K": [-99, -100, -114, 11], "900 K": [-134, -135, -145, -11]}}, "conductivity_over_relaxation_time_1e18_per_ohm_m_s": {"300 K": [19, 19, 19, 68], "600 K": [21, 21, 21, 67], "900 K": [24, 24, 25, 66]}, "conductivity_over_relaxation_time_by_axis_1e18_per_ohm_m_s": {"a": {"300 K": [25, 25, 26, 100], "600 K": [28, 28, 29, 100], "900 K": [32, 32, 34, 99]}, "c": {"300 K": [6.4, 6.2, 4.4, 0.94], "600 K": [7.6, 7.4, 5.5, 1.0], "900 K": [9.3, 9.1, 7.1, 1.4]}}, "undoped_seebeck_coefficient_microvolt_per_K": {"300 K": -4, "600 K": 2, "900 K": 4}, "undoped_seebeck_coefficient_with_scattering_by_density_of_states_microvolt_per_K": {"300 K": -40, "600 K": -41, "900 K": -32}, "undoped_seebeck_coefficient_by_axis_microvolt_per_K": {"a": {"300 K": 3, "600 K": 16, "900 K": 24}, "c": {"300 K": -57, "600 K": -99, "900 K": -134}}, "undoped_conductivity_over_relaxation_time_1e18_per_ohm_m_s": {"300 K": 19, "600 K": 21, "900 K": 24}, "undoped_conductivity_over_relaxation_time_by_axis_1e18_per_ohm_m_s": {"a": {"300 K": 25, "600 K": 28, "900 K": 32}, "c": {"300 K": 6.4, "600 K": 7.6, "900 K": 9.3}}, "undoped_carriers_of_each_sign_per_cm3": {"300 K": 8.7e+19, "600 K": 1.1e+20, "900 K": 1.4e+20}, "fermi_level_below_the_valence_band_top_eV": {"300 K": [0.15, 0.16, 0.2, 0.48], "600 K": [0.14, 0.15, 0.19, 0.47], "900 K": [0.13, 0.14, 0.18, 0.47]}, "conductivity_mass_in_electron_masses": {"300 K": [0.26, 0.27, 0.35, 0.42], "600 K": [0.3, 0.31, 0.36, 0.42], "900 K": [0.35, 0.35, 0.38, 0.43]}, "seebeck_mass_in_electron_masses": {"300 K": [0.3, 0.32, 0.48, 0.93], "600 K": [0.46, 0.47, 0.58, 0.9], "900 K": [0.6, 0.6, 0.67, 0.87]}, "highest_power_factor_over_relaxation_time_1e10_W_per_m_K2_s": {"300 K": 7.5, "600 K": 21, "900 K": 34}, "doping_at_that_power_factor_per_cm3": {"300 K": 7e+20, "600 K": 7e+20, "900 K": 9e+20}, "seebeck_coefficient_at_that_power_factor_microvolt_per_K": {"300 K": 42, "600 K": 65, "900 K": 76}, "overlap_of_these_bands_eV": 0.34}, "ground_state": {"method": "r²SCAN", "program": "dft", "energy_above_hull_meV_per_atom": 0, "magnetic_order": "none"}, "notes_on_the_results": {"notes": ["The undoped crystal's own electrons and holes change the coefficient by 10 μV/K or more up to 10²⁰ per cm³ at 300 K, up to 10²⁰ at 600 K and up to 10²⁰ at 900 K, and the second set's often at heavier doping and lower temperature too. Those values, of which some even have their sign reversed, hang on the overlap, and on giving electrons and holes the same relaxation time. r²SCAN can close a real gap.", "The bands have an overlap of 0.34 eV, against an overlap of 0.19 eV without spin–orbit coupling. A narrow gap or an overlap can change much with the method, and these results with it.", "Within 0.3 eV of their top, the valence bands have maxima at A (one valley, shared by 2 bands). Valleys with a barrier of under 15 meV between them count as one. Where two bands cross, the interpolation can make the crossing look like a valley.", "The sums count the calculated bands' states within 1.2 eV of the band edges, with BoltzTraP2's limit on the Fermi function's argument (fd._FD_XMAX) set to 60. For the second set, our script finds the mean squared velocity at each energy in bins of 0.005 meV, on up to eight randomly shifted k-meshes.", "BoltzTraP2 interpolated the bands from 534 k-points that symmetry leaves distinct, and misses further points near the edges by about 4 meV. The crystal's lattice planes lie up to 10.1 Å apart, so each k-point near a band edge was put on a line of 16 across the zone, at right angles to those planes. As a check, the sums were repeated with lines of half as many, and with a Fourier series that is smoother from one line to the next, and on a coarser mesh of the interpolated bands, each time with other random shifts. That changes the given tables of Seebeck coefficients and conductivities by 3% or less, with a coefficient's size taken as at least 86 μV/K and at most 500.", "If the real crystal has a gap, even HSE06 may leave it too narrow or closed, since the structure was relaxed without one, which can move the bonds that set it.", "The undoped values hang on the overlap, and the coefficient above all on the assumption that electrons and holes have the same relaxation time. At 600 and 900 K the two sets disagree even in its sign, so the bands alone don't settle it.", "The values without an axis are for grains of all orientations side by side. It can conduct under 5% as well along c as it does at best, so the coefficient there is of little use, and a few carriers of the other sign can set it.", "The highest power factor is sought among the dopings of 10¹⁷ to 10²¹ per cm³ that give the coefficient the carriers' own sign, and leave the Fermi level within 0.5 eV of the overlap. At 300, 600 and 900 K its coefficient is under 100 μV/K in size, so the carriers' own conduction of heat would leave a poor thermoelectric.", "The remaining notes are on the crystal's structure and ground state.", "Only estimates put some other structures of this formula higher, so one may still be lower. They rest partly on a stored DFT result in the DFT code's r²SCAN+rVV10, shifted by a fit to the scale of the DFT code's r²SCAN, and partly on a structure that a learned potential relaxed, and DFT didn't.", "The ground state's bands, in r²SCAN, touch or overlap only slightly, and that functional can close a real gap."]}, "run_times": {"this_property": ["r²SCAN+SOC single point with band energies, 4 runs (8 atoms, 324 k-points): from 13 s (bands at 30 k-points) to 23 s (bands at 74 k-points) on 16 vCPUs (AMD EPYC), summing to 79 s.", "r²SCAN+SOC single point with band energies (8 atoms, 324 k-points, bands at 204 k-points): 34 s on 16 vCPUs (Intel Xeon).", "BoltzTraP2, band interpolation and Boltzmann transport, 4 runs (8 atoms, 9 bands): from 33 s to 72 s (both of those: 534 irreducible k-points) on 4 vCPUs (AMD EPYC), summing to 3.4 min.", "BoltzTraP2, band interpolation and search for valleys (8 atoms, 9 bands, 336 irreducible k-points): 11 s on 4 vCPUs (Intel Xeon).", "Together these used 44 vCPU-minutes."]}}